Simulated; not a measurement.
{"formula": "Ba4AlSbO8", "space_group": "Cmmm", "property": "Mössbauer parameters", "of": {"nucleus": "121Sb"}, "method": {"name": "r²SCAN", "program": "dft", "known_error": "In our tests its isomer shifts missed 16 measured ones by 0.5 mm/s on average, and its quadrupole couplings missed 83 measured ones of various elements, three of them Sb's, by 10% in the median."}, "notes": ["The parameters are for atoms at rest. Velocities are for the γ ray of 37.13 keV. The coupling is eQVzz, for the ground level's tabulated quadrupole moment Q of −543 mb (Stone, IAEA, INDC(NDS)-0833, 2021).", "The isomer shift is against InSb, from the density at the nucleus by a straight line that is fitted to the measured shifts of 16 sites. In our tests that line put InSb itself at +0.47 mm/s, and not at zero. How well it ranks similar crystals hasn't been tested.", "Spin–orbit coupling is left out, which can move the gradients at and beside Sb. In our tests it moved some heavy elements' by next to nothing, and Bi's in Bi₂Se₃ by over half.", "The remaining notes are on the crystal's structure and ground state.", "The gap in r²SCAN is typically 20 to 30% too narrow, by our tests."], "values": {"sites": {"Sb": {"isomer_shift_mm_per_s": 7.89, "quadrupole_coupling_mm_per_s": 2.56, "Vzz_1e21_V_per_m2": -5.83, "asymmetry": 0.04, "Vzz_axis": "along b (towards a neighbouring O)"}}}, "structure": {"cell": {"a": 5.702, "b": 13.236, "c": 5.696}, "sites": [["Ba", "4i", 0, 0.3521, 0], ["Ba", "4j", 0, 0.1441, 0.5], ["Al", "2a", 0, 0, 0], ["Sb", "2c", 0.5, 0, 0.5], ["O", "4i", 0, 0.1434, 0], ["O", "4j", 0, 0.3487, 0.5], ["O", "8o", 0.2512, 0, 0.2513]], "relaxed_in": "r²SCAN", "starting_structure": "a calculated one, made by putting other elements into a structure from the Materials Project or the Crystallography Open Database and relaxing it with the learned potential PET-OMat"}, "ground_state": {"method": "r²SCAN", "program": "dft", "energy_above_hull_meV_per_atom": 0, "magnetic_order": "none"}, "notes_on_the_results": {"notes": ["By Löwdin's projections, Sb's valence shell holds 0.94 s and 1.81 p electrons, of which the p orbital along the axis of Vzz holds 0.61 electrons, and the two across it 0.60 each on average. These counts move charge from anions to cations, so they compare only between sites with like neighbours, and to about 0.03 electron. In our tests an imbalance of under 0.2 electron followed the gradient poorly. In a few test crystals an s electron was worth about −19 mm/s of shift, and a p electron +1."]}, "run_times": {"this_property": ["r²SCAN single point with electric field gradients (14 atoms, 200 k-points): 13 s on 4 vCPUs (AMD EPYC).", "r²SCAN single point (14 atoms, 200 k-points): 55 s on 4 vCPUs (Intel Xeon).", "Together these used 4.5 vCPU-minutes."]}}